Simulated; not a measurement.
{"formula": "Hf2Co2Ir2ZnAl", "space_group": "P-4m2", "property": "orbital make-up of the electronic states", "method": {"name": "r²SCAN, with Löwdin's projections of the states", "program": "our DFT code", "known_error": "In our tests on 61 crystals, our DFT code and VASP agreed within 0.05 eV on a centre and 1 point on a share nine times in ten, but another choice of orbitals often changes a share by 10 to 60% of itself, and typically moves a centre by 0.1 eV, or by 0.3 for an early metal's d and 0.7 for a metal's p."}, "notes": ["Our DFT code projects the states on free atoms' orbitals, made orthogonal by Löwdin's method, and our own script averages over energy, so counts and shares are approximate.", "A shell's centre is the mean energy of the middle 80% of its filled states, over all its element's atoms, and its marks are the means around their 10% and 90% points. Its count includes its share of the bonds, so a formally empty shell has one too.", "In our tests against measurement (in arXiv:1505.05245 and arXiv:2007.11150), r²SCAN put the d states of Zn and Cd 1.6 to 3.2 eV too high.", "Energies are from the Fermi level, and states are counted down to −12 eV, or −17 for Hf 5d, Zn 3d and Al 3p. A shell may have gaps between its marks, so its centre is a mean and needn't be a level. Weight in a distant band can pull a mark far out, and the centre too.", "Densities of states are of both spins, and are converged to about 5%, except beside narrow peaks and in dips. Those at the Fermi level are averaged over about 0.1 eV, so beside a steep edge they take in its tail.", "The rest of the states lies in shells that aren't named, such as most elements' outer s, or in no orbital, as between the atoms. Most metals' empty p shells aren't projected on, so their neighbours' counts and shares take in part of that weight.", "These states are calculated without spin–orbit coupling, which would split Hf 5d and Ir 5d.", "The remaining notes are on the crystal's structure and ground state.", "r²SCAN puts the magnetic metals Cr, Fe and Co too low in energy beside many of their compounds, so one that has been made can seem unstable, most of all where that element is among its competing phases.", "r²SCAN can give a metal moments that are too large, or that the real one lacks, and can choose the wrong order."], "structure": {"cell": {"a": 4.37, "c": 6.177}, "sites": [["Hf", "1a", 0, 0, 0], ["Hf", "1c", 0.5, 0.5, 0.5], ["Co", "2g", 0, 0.5, 0.2508], ["Ir", "2g", 0, 0.5, 0.7445], ["Zn", "1b", 0.5, 0.5, 0], ["Al", "1d", 0, 0, 0.5]], "relaxed_in": "r²SCAN", "starting_structure": "a calculated one from the Open Quantum Materials Database"}, "values": {"filled_shells": {"Hf 5d": {"electrons_per_atom": 3.2, "centre_eV": -2.99, "lower_mark_eV": -5.9, "upper_mark_eV": -0.7}, "Co 3d": {"electrons_per_atom": 7.9, "centre_eV": -1.85, "lower_mark_eV": -3.6, "upper_mark_eV": -0.8}, "Ir 5d": {"electrons_per_atom": 8.1, "centre_eV": -3.13, "lower_mark_eV": -5.0, "upper_mark_eV": -1.4}, "Zn 3d": {"electrons_per_atom": 9.9, "centre_eV": -6.99, "lower_mark_eV": -7.1, "upper_mark_eV": -6.3}, "Al 3p": {"electrons_per_atom": 2.4, "centre_eV": -3.65, "lower_mark_eV": -6.3, "upper_mark_eV": -0.7}}, "states_at_the_fermi_level_per_eV_per_atom": 0.25, "mean_states_per_eV_per_atom_in_ranges_from_the_fermi_level": {"−1.5 to 0 eV": 0.97, "−0.3 to 0 eV": 0.35, "0 to 0.3 eV": 0.24, "0 to 1.5 eV": 0.32}, "shares_at_the_fermi_level_percent": {"Hf 5d": 30, "Co 3d": 23, "Ir 5d": 18, "Al 3p": 8, "the rest": 20}, "states_at_the_fermi_level_per_eV_per_atom_of_its_element": {"Hf 5d": 0.3, "Co 3d": 0.23, "Ir 5d": 0.18, "Zn 3d": 0.01, "Al 3p": 0.17}}, "ground_state": {"method": "r²SCAN", "program": "our DFT code", "energy_above_hull_meV_per_atom": 35, "magnetic_order": "antiferromagnetic"}, "notes_on_the_results": {"notes": ["Within 1.5 eV of the Fermi level the density of states, per eV and atom and averaged over about 0.1 eV, is highest (1.67) at −1.20 eV. Within 1.5 eV of the Fermi level it is lowest (0.24) at +0.25 eV."]}, "run_times": {"this_property": ["Our DFT code, r²SCAN single point with density of states (16 atoms, 6×6×6 k-mesh, 11×11×11 k-mesh for the density of states, spin-polarised): 2.3 min on 16 vCPUs (AMD EPYC)."]}}